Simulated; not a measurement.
{"formula": "Cr2Mn4Ga3N3", "space_group": "C2/c", "property": "electric field gradients and quadrupole couplings", "method": {"name": "r²SCAN", "program": "dft", "known_error": "In our tests on 74 crystals, none a known magnet or with a U, 83 quadrupole couplings lay typically 10% from the measured ones, but small ones can be far off, and in four salts with nearly degenerate d orbitals Fe's Mössbauer splittings were mostly 1.6 to 3 times too large."}, "notes": ["The gradients are for atoms at rest. Vzz is the tensor's principal value of largest size. A coupling is the size of eQVzz/h, for the isotope's tabulated quadrupole moment Q (Stone, IAEA, INDC(NDS)-0833, 2021). A site's number counts its element's sites in the structure's order.", "The gradients are those of the magnetic state, whose order, uneven filling of the orbitals or slight distortion can give a site a gradient or an asymmetry that the structure's symmetry forbids. Where it makes a site's atoms differ, the largest is given. An NQR line leaves out the hyperfine field of that order, which would split it.", "The remaining notes are on the crystal's structure and ground state.", "r²SCAN can give a metal moments that are too large, or that the real one lacks, and can choose the wrong order.", "r²SCAN's large moments on Mn made several metals' volumes over 5% too large in our tests."], "caution": "Some of these results are doubtful; see the notes after them.", "structure": {"cell": {"a": 8.773, "b": 5.099, "c": 13.223, "beta": 102.75}, "sites": [["Cr", "8f", 0.0544, 0.0844, 0.9101], ["Mn", "8f", 0.1132, 0.4192, 0.0894], ["Mn", "8f", 0.2189, 0.4149, 0.4104], ["Ga", "4e", 0, 0.5779, 0.25], ["Ga", "8f", 0.1694, 0.0861, 0.2496], ["N", "4c", 0.25, 0.25, 0], ["N", "8f", 0.0805, 0.2411, 0.5001]], "relaxed_in": "r²SCAN", "starting_structure": "a calculated one from the Open Quantum Materials Database"}, "values": {"sites": {"Cr": {"Vzz_1e21_V_per_m2": 0.78, "asymmetry": 0.28, "isotope": "53Cr", "quadrupole_coupling_size_MHz": 2.81, "highest_NQR_line_MHz": 1.42}, "Mn1": {"Vzz_1e21_V_per_m2": 1.4, "asymmetry": 0.13, "isotope": "55Mn", "quadrupole_coupling_size_MHz": 11.2, "highest_NQR_line_MHz": 3.35}, "Mn2": {"Vzz_1e21_V_per_m2": 1.15, "asymmetry": 0.23, "isotope": "55Mn", "quadrupole_coupling_size_MHz": 9.14, "highest_NQR_line_MHz": 2.71}, "Ga1": {"Vzz_1e21_V_per_m2": -10.1, "asymmetry": 0.13, "Vzz_axis": "at 39° to its shortest bond (to Mn)", "isotope": "69Ga", "quadrupole_coupling_size_MHz": 41.9, "highest_NQR_line_MHz": 21.0}, "Ga2": {"Vzz_1e21_V_per_m2": -10.1, "asymmetry": 0.1, "Vzz_axis": "at 38° to its shortest bond (to Mn)", "isotope": "69Ga", "quadrupole_coupling_size_MHz": 41.9, "highest_NQR_line_MHz": 21.0}, "N1": {"Vzz_1e21_V_per_m2": 0.93, "asymmetry": 0.44, "isotope": "14N", "quadrupole_coupling_size_MHz": 0.459, "highest_NQR_line_MHz": 0.396}, "N2": {"Vzz_1e21_V_per_m2": 0.42, "asymmetry": 0.89, "isotope": "14N", "quadrupole_coupling_size_MHz": 0.209, "highest_NQR_line_MHz": 0.203}}}, "ground_state": {"method": "r²SCAN", "program": "dft", "energy_above_hull_meV_per_atom": 60, "magnetic_order": "antiferromagnetic"}, "notes_on_the_results": {"notes": ["By Löwdin's projections, Ga1's p orbital along the axis of Vzz holds 1.04 electrons, and the two across it 0.70 each on average; Ga2's p orbital along the axis of Vzz holds 1.04 electrons, and the two across it 0.70 each on average. These counts move charge from anions to cations, so they compare only between sites with like neighbours, and to about 0.03 electron. In our tests such counts followed large changes of a gradient, but not always those of about 10%.", "At Cr, Mn1, Mn2, N1 and N2, a coarser mesh of k-points may change the gradient by up to a quarter, or by 0.04 × 10²¹ V/m² where it is small.", "Where the asymmetry is near 1, Vzz's sign and axis say little."]}, "run_times": {"this_property": ["r²SCAN single point with electric field gradients, 2 runs (24 atoms, spin-polarised): 4.3 min (300 k-points) and 13 min (676 k-points) on 16 vCPUs (Intel Xeon).", "r²SCAN single point (24 atoms, 300 k-points, spin-polarised): 5.4 min on 16 vCPUs (Intel Xeon).", "Together these used 6.0 vCPU-hours."]}}